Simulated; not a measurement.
{"formula": "TiGe2F8", "space_group": "C2/m", "property": "band gap", "method": {"name": "HSE06, without phonons or spin–orbit coupling, but for the values that name the coupling", "program": "dft", "known_error": "We have no test on such crystals, and in our tests on other compounds of early transition metals HSE06 was usually wider than the measured gap, mostly an edge of absorption, by 0.4 to 1.0 eV."}, "notes": ["Coordinates of k are in the reciprocal axes of the conventional cell."], "values": {"band_gap_eV": 3.82, "gap_type": "indirect", "valence_top_at": "zone-boundary point k = (1, 0, −0.5)", "conduction_bottom_at": "zone-boundary point k = (0.5, 0.5, −0.5)", "least_direct_gap_eV": 3.87, "least_direct_gap_at": "zone-boundary point k = (1, 0, −0.5)", "band_gap_with_spin_orbit_eV": 3.82}, "structure": {"cell": {"a": 9.153, "b": 7.035, "c": 5.028, "beta": 105.05}, "sites": [["Ti", "2a", 0, 0, 0], ["Ge", "4i", 0.3533, 0, 0.7223], ["F", "4i", 0.1253, 0, 0.755], ["F", "4i", 0.3906, 0, 0.1005], ["F", "8j", 0.1218, 0.188, 0.2123]], "relaxed_in": "r²SCAN+U+rVV10 (U = 1.4 eV on Ti)", "starting_structure": "a calculated one from the Alexandria database"}, "ground_state": {"method": "r²SCAN+U+rVV10", "program": "dft", "energy_above_hull_meV_per_atom": 31, "band_gap_eV": 2.92, "magnetic_order": "none"}, "notes_on_the_results": {"notes": ["Spin–orbit coupling doesn't change the gap in r²SCAN on this structure, and so is taken not to change HSE06's."]}, "run_times": {"this_property": ["HSE06 single point with band energies (11 atoms, 60 k-points, bands at 8 k-points): 20 s on 16 vCPUs (AMD EPYC).", "r²SCAN single point, 2 runs (11 atoms): 6 s (60 k-points) and 15 s (256 k-points) on 4 vCPUs (AMD EPYC).", "r²SCAN single point with band energies, 2 runs (11 atoms, 60 k-points): 10 s (bands at 40 k-points) and 15 s (bands at 117 k-points) on 4 vCPUs (AMD EPYC).", "r²SCAN+SOC single point with band energies (11 atoms, 60 k-points, with a search for the band edges over many further k-points): 12 s on 16 vCPUs (AMD EPYC).", "Together these used 12 vCPU-minutes.", "Of these, the runs added for a hybrid functional (methods run: HSE06) used 5.3 vCPU-minutes.", "Of these, the runs added for a study of the band edges with spin–orbit coupling (methods run: r²SCAN, r²SCAN+SOC) used 6.3 vCPU-minutes.", "A calculation may also rest on runs that weren't added for it."]}}